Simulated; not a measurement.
{"formula": "SrLa2Cu2O6", "space_group": "I4/mmm", "property": "effective masses", "method": {"name": "r²SCAN without spin–orbit coupling or phonons, as the bare bands' conductivity masses, averaged over each edge's carriers at 300 K", "program": "The DFT code and BoltzTraP2 26.3.1", "known_error": "We have no test on magnets, whose masses depend strongly on the functional."}, "notes": ["A carrier's mass is the harmonic mean over directions.", "The distance to the next band is the least at one k-point, among the states within 0.1 eV of the edge.", "The moments are held in their order, which a real crystal may have lost at 300 K. Another order, even of nearly the same energy, can halve or double a heavy mass.", "Values are capped at 50 mₑ. A heavier mass is only rough, and the interpolation's noise can make it far too light.", "The remaining notes are on the crystal's structure and ground state.", "r²SCAN can choose the wrong magnetic order, or give one to a crystal that really has none."], "caution": "Some of these results are doubtful; see the notes after them.", "values": {"electron_mass_mₑ": 1.3, "electron_masses_by_direction_mₑ": {"in the ab plane": 0.86, "along c": "over 50"}, "electron_density_of_states_mass_mₑ": 3.8, "effective_density_of_conduction_states_at_300_K_per_cm3": 1.9e+20, "distance_to_the_next_conduction_band_of_its_spin_eV": 0.0, "hole_mass_mₑ": 0.6, "hole_masses_by_direction_mₑ": {"in the ab plane": 0.4, "along c": "over 50"}, "hole_density_of_states_mass_mₑ": 3.2, "effective_density_of_valence_states_at_300_K_per_cm3": 1.4e+20, "distance_to_the_next_valence_band_of_its_spin_eV": 0.0}, "structure": {"cell": {"a": 3.845, "c": 19.876}, "sites": [["Sr", "2a", 0, 0, 0], ["La", "4e", 0, 0, 0.177], ["Cu", "4e", 0, 0, 0.4111], ["O", "4e", 0, 0, 0.2939], ["O", "8g", 0, 0.5, 0.0884]], "relaxed_in": "r²SCAN", "starting_structure": "a calculated one from the Materials Project"}, "ground_state": {"method": "r²SCAN", "program": "dft", "energy_above_hull_meV_per_atom": 8, "magnetic_order": "antiferromagnetic"}, "notes_on_the_results": {"notes": ["Electrons: 0.86 mₑ in the ab plane and 120 along c, with a harmonic mean of 1.28. Their density-of-states mass, with all bands and valleys, is 3.84 mₑ. Two bands of one spin meet at the edge.", "Holes: 0.40 mₑ in the ab plane and 280 along c, with a harmonic mean of 0.60. Their density-of-states mass, with all bands and valleys, is 3.20 mₑ. At the edge's own wavevector, the next band of its spin lies 0.02 eV lower. Among the states within 0.1 eV of the edge, that vertical distance falls to zero.", "The gap of these bands, 0.62 eV, is well under HSE06's, 2.86, but HSE06 can overstate the gaps of such compounds, so either may be the nearer.", "The magnetic cell is twice as large as the crystal's primitive cell. That folds the bands, so the next band can be the same one, brought from another wavevector.", "The remaining notes are on the crystal's structure and ground state.", "Without a U, the gap in r²SCAN of a compound with moments on an open d shell can be several times too narrow."]}, "run_times": {"this_property": ["r²SCAN single point with band energies, 7 runs (22 atoms, 128 k-points, spin-polarised): from 14 s (bands at 2 k-points) to 85 s (bands at 320 k-points) on 16 vCPUs (AMD EPYC), summing to 6.0 min.", "BoltzTraP2, band interpolation and Boltzmann transport (22 atoms, 10 bands, 739 irreducible k-points): 32 s on 4 vCPUs (AMD EPYC).", "Together these used 99 vCPU-minutes."]}}